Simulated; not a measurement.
{"formula": "Ba2Pd5Zn12", "space_group": "R-3m", "property": "Bader charges", "method": {"name": "r²SCAN, with Bader's analysis of the density", "program": "our DFT code", "known_error": "In our tests on over 100 crystals, our DFT code's and VASP's mean charges of an element differed by 0.01 e in the median, and by about 0.3 e at most, in perchlorates, where our DFT code's match a calculation with all the electrons."}, "notes": ["Sites are numbered by element in the order of the structure's list, and are given only where an element's atoms differ by 0.05 e or more.", "A Bader charge is not an oxidation state: in a salt it's usually smaller, and in an alloy it also counts how the atoms share the space.", "Our own script averages the atoms' charges, and gives any maximum of the density on a bond between two like atoms of a non-metal or metalloid to those atoms.", "Electrons between the atoms, as in an electride, count as an atom's unless the density has a maximum there."], "values": {"mean_charges_e": {"Ba": 1.18, "Pd": -0.57, "Zn": 0.04}, "charges_of_unlike_sites_e": {"Pd1": -0.43, "Pd2": -0.67}, "mean_basin_volumes_Å3": {"Ba": 25.8, "Pd": 18.1, "Zn": 16.4}}, "structure": {"cell": {"a": 9.473, "c": 13.078}, "sites": [["Ba", "6c", 0, 0, 0.3503], ["Pd", "6c", 0, 0, 0.1047], ["Pd", "9d", 0.5, 0, 0.5], ["Zn", "18f", 0.2746, 0, 0], ["Zn", "18h", 0.152, 0.848, 0.1774]], "relaxed_in": "r²SCAN", "starting_structure": "a calculated one from the Alexandria database"}, "ground_state": {"method": "r²SCAN", "program": "our DFT code", "energy_above_hull_meV_per_atom": 87, "magnetic_order": "none"}, "run_times": {"this_property": ["Our DFT code, r²SCAN single point with Bader charges (19 atoms, 7×7×7 k-mesh): 39 s on 16 vCPUs (Intel Xeon)."]}}